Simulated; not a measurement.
{"formula": "Ni2IrZn8", "space_group": "C2/m", "property": "optical response and colour of a metal", "method": {"name": "r²SCAN", "program": "dft", "known_error": "In our tests on 21 metals, its reflectance near 633 nm missed the measured one by 4 percentage points in the median, but by 19 to 28 in copper, TiN and AuAl₂, and in an earlier test by 38 in VN."}, "notes": ["The spectrum is that of independent particles, without local fields or spin–orbit coupling. The free electrons' damping isn't calculated, but taken as 0.1 eV. The transitions between bands are smeared by 0.1 eV, and their lifetimes, which would smooth peaks and dips, are left out.", "A reflectance is a flat surface's at normal incidence, and the colour is that of its mirror reflection in daylight. They and ε are means over polarisations. The film is free-standing and has that mean ε, and the sunlight is AM1.5G. The sphere is far smaller than the wavelength, and a value for a range is a mean over photon energy.", "The lowest plasmon is taken as the first energy at which ε₁ rises through zero with an ε₂ under 2, or under 5 if that zero is sharp. The strongest peak of energy loss can lie far higher. Over 8 eV ε₁ often grazes zero, so the plasmon can be many eV wide, and another zero could have counted. Its energy hasn't been tested against measurement."], "values": {"unscreened_plasma_energy_of_free_electrons_eV": 5.05, "least_unscreened_plasma_energy_over_polarisations_eV": 4.55, "polarisation_of_plasmon_and_onset": "in the direction in which the crystal conducts best", "lowest_plasmon_eV": 14.56, "interband_onset_eV": null, "reflectance_percent": {"450 nm": 49, "550 nm": 50, "633 nm": 55, "650 nm": 56}, "permittivity_at_633_nm": {"ε1": -2.5, "ε2": 17}, "interband_ε2": {"0.5 eV": 75, "0.75 eV": 48, "1 eV": 46, "1.25 eV": 28, "1.5 eV": 21, "2 eV": 16, "3 eV": 16, "5 eV": 9.2}, "plasmonic_quality_−ε1/ε2_at_633_nm": 0.15, "colour_CIELAB": {"L*": 77, "a*": 3, "b*": 2, "C*": 3}, "sunlight_absorbed_by_an_opaque_piece_percent": 38, "daylight_through_a_10_nm_film_percent": 27, "width_of_hyperbolic_range_eV": 0.0, "absorption_of_a_small_sphere_in_water_um2_per_um3": {"400 to 700 nm": 16, "700 to 1350 nm": 5.1}, "mean_interband_ε2_from_800_to_2500_nm": 41}, "structure": {"cell": {"a": 13.242, "b": 3.785, "c": 6.1, "beta": 111.1}, "sites": [["Ni", "4i", 0.273, 0, 0.351], ["Ir", "2a", 0, 0, 0], ["Zn", "4i", 0.1058, 0, 0.4586], ["Zn", "4i", 0.1813, 0, 0.9077], ["Zn", "4i", 0.3558, 0, 0.8006], ["Zn", "4i", 0.4555, 0, 0.2691]], "relaxed_in": "r²SCAN", "starting_structure": "a calculated one from the Alexandria database"}, "ground_state": {"method": "r²SCAN", "program": "dft", "energy_above_hull_meV_per_atom": 32, "magnetic_order": "none"}, "notes_on_the_results": {"notes": ["The free electrons' plasma energy is 5.05 eV (5.4 perpendicular to the bc plane, 5.2 along b and 4.5 along c). The plasmon is given for light polarised in the direction in which the crystal conducts best. That polarisation's ε₁ first rises through zero at 2.04 eV, but with an ε₂ of 15 that is too damped to count as a plasmon. The lowest zero that is sharp, or has little loss, is the plasmon at 14.56 eV.", "For light polarised in the direction in which the crystal conducts best, the ε₂ of the transitions between bands is already over 1 at 0.3 eV, the lowest energy that is looked at, so no onset is given. A clear window, in which it stays under 1 just above the plasmon, is looked for only where the plasmon lies under 5 eV.", "At 633 nm, by axis, ε is −5.6 + 15i at 42° from c, −4.7 + 17i along b and 2.8 + 19i at 21° from a. Depending on the polarisation, the reflectance runs from 51 to 57%, a contrast of 6 points.", "The absorption of a small sphere of it in water has no strong, clear peak between 0.5 and 5 eV, but rises to 58 μm² per μm³ by 5 eV. The sphere's plasmon needs ε₁ near −3.5 and a small ε₂.", "From 1.75 eV to 3.38 eV, ε₁ is negative for one polarisation and positive for another. But to count as hyperbolic it has to be larger in size than ε₂ in both, and no such range is 0.05 eV wide. Within that stretch it comes nearest at 1.96 eV, where ε is −5.6 + 15i at 42° from c and 2.8 + 19i at 21° from a."]}, "run_times": {"this_property": ["r²SCAN single point with independent-particle optics (11 atoms, 432 k-points, 137 bands, k·p interpolation between the k-points): 54 s on 16 vCPUs (AMD EPYC)."]}}